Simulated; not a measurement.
{"series": "Loss of Me from SnMeₙ as a radical, in the gas", "what_changes": "the number of ligands, n", "about": "These values are gathered from the members' own records, and the series may have further members that aren't given here. A pair of members is compared in the methods that have both. The methods disagree on it if two put it in opposite orders, each by more than any stated margin, and it's otherwise too close to tell if one is within that margin. Signs are counted likewise. A percentage is null where the mean size is within the margin. Agreement between methods doesn't show that they're right.", "quantities": [{"quantity": "the reaction's enthalpy at 298 K, in kJ/mol", "methods_and_checks": ["Single points, in Gaussian bases, on PBE0-D3(BJ) structures, with shared vibrational and spin–orbit terms. CCSD(T) is in a triple-zeta basis, with MP2's correction to quadruple zeta. A member may never have been made. The check that follows covers only the members that are marked as within it. On 36 measured main-group bond enthalpies (nearly all to H, halogens or alkyls, and none of them to Ga or In), ωB97M-V is off by a mean of 10 kJ/mol (3.1%), and passes the marks that were set beforehand."], "members": [{"member": "SnMe4", "note": "It's within the check.", "ωB97M-V": 294.4, "PBE0-D3(BJ)": 284.9, "r²SCAN-D4": 266.1, "ωB97M(2)": 298.9, "CCSD(T)": 294.6}, {"member": "SnMe3", "note": "It's within the check.", "ωB97M-V": 168.3, "PBE0-D3(BJ)": 170.1, "r²SCAN-D4": 162.2, "ωB97M(2)": 169.5, "CCSD(T)": 159.8}, {"member": "SnMe2", "note": "It's within the check. SnMe has a degenerate ground state, whose spin–orbit lowering (about 13 kJ/mol to first order) is treated only roughly, and may be missed in part or wholly. Every method shares that error.", "ωB97M-V": 230.8, "PBE0-D3(BJ)": 225.2, "r²SCAN-D4": 211.5, "ωB97M(2)": 234.1, "CCSD(T)": 228.5}, {"member": "SnMe", "note": "It's within the check. SnMe has a degenerate ground state, whose spin–orbit lowering (about 13 kJ/mol to first order) is treated only roughly, and may be missed in part or wholly. Every method shares that error. Sn has a degenerate ground state, whose spin–orbit lowering (about 31 kJ/mol to first order) is treated only roughly, and may be missed in part or wholly. Every method shares that error.", "ωB97M-V": 209.9, "PBE0-D3(BJ)": 206.7, "r²SCAN-D4": 195.5, "ωB97M(2)": 210.3, "CCSD(T)": 203.6}], "agreement": {"margin": 4.0, "all methods": {"on_each_member's_sign": {"agree": 4, "disagree": 0}, "on_each_pair's_order": {"agree": 6, "disagree": 0}}, "PBE0-D3(BJ) against ωB97M-V": {"on_each_member's_sign": {"agree": 4, "disagree": 0}, "on_each_pair's_order": {"agree": 6, "disagree": 0}, "mean_difference": -4.13, "mean_absolute_difference_as_percent_of_the_mean_size": 2.2, "mean_absolute_difference_in_changes_between_members_as_percent_of_their_mean_size": 9.1}, "r²SCAN-D4 against ωB97M-V": {"on_each_member's_sign": {"agree": 4, "disagree": 0}, "on_each_pair's_order": {"agree": 6, "disagree": 0}, "mean_difference": -17.0, "mean_absolute_difference_as_percent_of_the_mean_size": 7.5, "mean_absolute_difference_in_changes_between_members_as_percent_of_their_mean_size": 17.9}, "ωB97M(2) against ωB97M-V": {"on_each_member's_sign": {"agree": 4, "disagree": 0}, "on_each_pair's_order": {"agree": 6, "disagree": 0}, "mean_difference": 2.35, "mean_absolute_difference_as_percent_of_the_mean_size": 1.0, "mean_absolute_difference_in_changes_between_members_as_percent_of_their_mean_size": 3.6}, "CCSD(T) against ωB97M-V": {"on_each_member's_sign": {"agree": 4, "disagree": 0}, "on_each_pair's_order": {"agree": 6, "disagree": 0}, "mean_difference": -4.22, "mean_absolute_difference_as_percent_of_the_mean_size": 1.9, "mean_absolute_difference_in_changes_between_members_as_percent_of_their_mean_size": 7.5}}}, {"quantity": "the length of the bond that breaks, in Å", "methods_and_checks": ["Relaxed in PBE0-D3(BJ), in the DFT code. On 33 measured gas-phase bond lengths, PBE0-D3(BJ) is off by a mean of 0.009 Å (0.5%), and passes the marks that were set beforehand."], "members": [{"member": "SnMe4", "PBE0-D3(BJ)": 2.149}, {"member": "SnMe3", "PBE0-D3(BJ)": 2.165}, {"member": "SnMe2", "PBE0-D3(BJ)": 2.19}, {"member": "SnMe", "PBE0-D3(BJ)": 2.191}]}]}